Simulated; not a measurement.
{"formula": "LaCuOTe", "space_group": "P4/nmm", "property": "an insulator's quasiparticle gap, as photoemission measures it", "method": {"name": "G₀W₀, starting from the crystal as relaxed in r²SCAN", "program": "dft", "settings": {"start": "r²SCAN"}, "as_run": ["G₀W₀ from r²SCAN, by the DFT code, on the structure that r²SCAN relaxed in the DFT code, with the screening's full dependence on frequency and without spin–orbit coupling or phonons. G₀W₀'s gap includes the effect of the self-energy's off-diagonal terms."], "by_quantity": ["band gap, least direct gap: G₀W₀ from r²SCAN"], "in_general": "One step of many-body perturbation theory corrects a starting functional's band edges for screened exchange and correlation. Excitons, phonons and spin–orbit coupling, which usually lower absorption edges, are left out. Started from r²SCAN it averaged 0.1 eV above 24 simple solids' measured gaps, and started from HSE06 0.3, scattering by 0.2. Those tests extrapolated the basis, where this calculation takes the DFT code's correction for it, and their errors needn't hold where compact d or f levels form a band edge. None of these tests had the self-energy's off-diagonal terms. The DFT code calculates the quasiparticle levels. Our own scripts extrapolate them in k-points, apply the DFT code's correction for the incomplete basis and the effect of its off-diagonal terms, interpolate the corrections onto the crystal's denser bands, and for heavy atoms may estimate spin–orbit coupling from its effect in r²SCAN."}, "caution": "Some of these results are doubtful; see the notes after them.", "values": {"band_gap_by_G₀W₀_from_r²SCAN_in_eV": 2.42, "least_direct_gap_by_G₀W₀_from_r²SCAN_in_eV": 2.42, "excess_of_the_least_direct_gap_over_the_band_gap_by_G₀W₀_from_r²SCAN_in_eV": 0}, "structure": {"origin_choice": 2, "cell": {"a": 4.178, "c": 9.376}, "sites": [["La", "2c", 0.25, 0.25, 0.3737], ["Cu", "2a", 0.75, 0.25, 0], ["O", "2b", 0.75, 0.25, 0.5], ["Te", "2c", 0.25, 0.25, 0.8266]], "relaxed_in": "r²SCAN", "starting_structure": "a calculated one from the Materials Project"}, "notes_on_the_results": {"notes": ["G₀W₀ from r²SCAN, by the DFT code, on the structure that r²SCAN relaxed in the DFT code, with the screening's full dependence on frequency and without spin–orbit coupling or phonons. G₀W₀'s gap includes the effect of the self-energy's off-diagonal terms.", "Band gap by G₀W₀: 2.42 eV, direct, at Γ.", "In r²SCAN, G₀W₀'s two edge states lie 1.49 eV apart. With bare exact exchange in place of r²SCAN's exchange and correlation they would lie 10.1 eV apart, so screening and the bands' mixing together take back 7.7 eV. The quasiparticles' weights Z are 0.75 at the top and 0.78 at the bottom.", "Convergence: 432 k-points, with the screening and the empty bands cut off at 100 eV, give an unconverged 2.57 eV between the two states that form the edges once the basis is corrected, but before the bands mix. Extrapolating the mesh, from 196 and 432 points, changes that by 0.00 eV. The DFT code's own correction for the incomplete basis, taken from two further runs on that finer mesh, one without it and one with it and with the program's own choice of bands and screening cutoff, changes it by +0.12 eV. The self-energy's off-diagonal terms, which let the bands mix, are from one more run on that mesh, with more bands, and change the gap by −0.26 eV. The numerical error is about ±0.25 eV, mostly from the basis. That error's share from the basis isn't measured for this crystal, but is taken as 40% of the correction, and at least 0.25 eV. That of the mixing is taken as 1% of the gap.", "r²SCAN can mix the empty f levels of La with the d levels, which the off-diagonal terms can undo. The weights Z, the gaps between the same states and any remark on the bands' order are for the states before they mix. The compact d and f levels of Cu and La converge very slowly with the basis in GW, so where they form a band edge, the gap rests on the DFT code's correction for that basis, and may be off by a few tenths of an eV. Spin–orbit coupling narrows r²SCAN's gap by 0.17 eV, and with its effect on each edge G₀W₀ would give about 2.25 eV.", "The self-energy's off-diagonal terms, which G₀W₀ usually leaves out, are included here. They change its band gap by −0.26 eV, and that figure may be off by an amount that isn't measured for this crystal."], "on_the_method": {"caveats": ["r²SCAN can mix the empty f levels of La with the d levels, which the off-diagonal terms can undo. The weights Z, the gaps between the same states and any remark on the bands' order are for the states before they mix. The compact d and f levels of Cu and La converge very slowly with the basis in GW, so where they form a band edge, the gap rests on the DFT code's correction for that basis, and may be off by a few tenths of an eV.", "The self-energy's off-diagonal terms, which G₀W₀ usually leaves out, are included here. They change its band gap by −0.26 eV, and that figure may be off by an amount that isn't measured for this crystal.", "The numerical error is about ±0.25 eV, mostly from the basis. That error's share from the basis isn't measured for this crystal, but is taken as 40% of the correction, and at least 0.25 eV. That of the mixing is taken as 1% of the gap."], "uncertainty_of_the_calculation": {"band gap": "0.25 eV"}}}, "run_times": {"this_calculation": ["G₀W₀@r²SCAN quasiparticle energies with their ground state (8 atoms, 50 k-points, 424 bands, 100 eV screening cutoff): 42 s on 4 vCPUs (AMD EPYC).", "G₀W₀@r²SCAN quasiparticle energies with their ground state (8 atoms, 75 k-points, 424 bands, 100 eV screening cutoff): 28 s on 16 vCPUs (AMD EPYC).", "G₀W₀@r²SCAN quasiparticle energies with their ground state, 2 runs (8 atoms, 424 bands, 100 eV screening cutoff): 84 s (196 k-points) and 4.2 min (432 k-points) on 60 vCPUs (AMD EPYC).", "r²SCAN single point with band energies, 3 runs (8 atoms, 64 k-points): from 5 s (bands at 16 k-points) to 6 s (bands at 52 k-points) on 4 vCPUs (AMD EPYC), summing to 16 s.", "G₀W₀@r²SCAN quasiparticle energies without the basis correction, with their ground state (8 atoms, 432 k-points, 424 bands, 100 eV screening cutoff): 10 min on 60 vCPUs (Intel Xeon).", "G₀W₀@r²SCAN quasiparticle energies with the basis correction, with their ground state (8 atoms, 432 k-points, 304 bands, 100 eV screening cutoff): 6.3 min on 60 vCPUs (Intel Xeon).", "G₀W₀@r²SCAN quasiparticle energies with the basis correction and off-diagonal terms, with their ground state (8 atoms, 432 k-points, 363 bands, 100 eV screening cutoff): 8.1 min on 60 vCPUs (Intel Xeon).", "r²SCAN+SOC single point with band energies (8 atoms, 64 k-points, with a search for the band edges over many further k-points): 13 s on 16 vCPUs (Intel Xeon).", "Together these used 30 vCPU-hours."]}}